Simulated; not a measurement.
{"formula": "TlAlO2", "space_group": "Fd-3m", "property": "Seebeck coefficient against doping and temperature", "of": {"carriers": "holes"}, "method": {"name": "Boltzmann equation at a constant relaxation time, on HSE06's bands with spin–orbit coupling, as our own script fitted them to its levels and r²SCAN's", "program": "The DFT code and BoltzTraP2 26.3.1", "known_error": "In our only tests with gaps over 1 eV in r²SCAN, on three oxides and TiCoSb, whose gaps reach 2.2 eV, it fell short of all 14 measured coefficients, typically by a third."}, "notes": ["BoltzTraP2 interpolated the bands from 184 k-points that symmetry leaves distinct, and misses further points near the edges by about 1 meV.", "Each mass is that of one parabolic band with as many holes and the same conductivity or Seebeck coefficient.", "While one sign of carrier conducts, the coefficient depends on how the relaxation time changes with energy, and not on its length. The second set of values has scattering in proportion to the density of states, which in doped crystals missed measurements by more, nearly always falling short, and sometimes had the wrong sign.", "Doping only moves the Fermi level in the static crystal's bands, which is crude at 10²¹ per cm³. Phonon drag and polarons are left out, and whether the crystal can be so doped or so heated isn't calculated.", "The remaining notes are on the crystal's structure and ground state.", "A real form can lie above another if it is made at high pressure or temperature. DFT can also misrank two forms, as r²SCAN puts rutile above anatase, and hcp Co above bcc.", "The gap in r²SCAN is typically 20 to 30% too narrow, by our tests.", "With spin–orbit coupling a gap in r²SCAN is usually too narrow, so it needn't be nearer the real one than the gap without."], "caution": "Some of these results are doubtful; see the notes after them.", "structure": {"origin_choice": 2, "cell": {"a": 7.997}, "sites": [["Tl", "8a", 0.125, 0.125, 0.125], ["Al", "8b", 0.375, 0.375, 0.375], ["O", "16d", 0.5, 0.5, 0.5]], "relaxed_in": "r²SCAN", "starting_structure": "a measured one from the Crystallography Open Database"}, "values": {"net_doping_per_cm3": [1e+18, 1e+19, 1e+20, 1e+21], "seebeck_coefficient_microvolt_per_K": {"300 K": [760, 561, 363, 166], "600 K": [815, 617, 418, 220], "900 K": [846, 647, 449, 250]}, "seebeck_coefficient_with_scattering_by_density_of_states_microvolt_per_K": {"300 K": [751, 553, 355, 162], "600 K": [811, 613, 414, 217], "900 K": [841, 643, 445, 246]}, "conductivity_over_relaxation_time_1e18_per_ohm_m_s": {"300 K": [0.014, 0.14, 1.4, 13], "600 K": [0.012, 0.12, 1.2, 12], "900 K": [0.011, 0.11, 1.1, 11]}, "fermi_level_below_the_valence_band_top_eV": {"300 K": [-0.18, -0.12, -0.06, 0.02], "600 K": [-0.39, -0.27, -0.15, -0.02], "900 K": [-0.62, -0.44, -0.26, -0.07]}, "conductivity_mass_in_electron_masses": {"300 K": [2.0, 2.0, 2.1, 2.1], "600 K": [2.3, 2.3, 2.3, 2.4], "900 K": [2.5, 2.5, 2.5, 2.6]}, "seebeck_mass_in_electron_masses": {"300 K": [7.9, 7.9, 7.8, 7.1], "600 K": [6.0, 6.0, 6.0, 5.7], "900 K": [5.1, 5.1, 5.1, 4.9]}, "highest_power_factor_over_relaxation_time_1e10_W_per_m_K2_s": {"300 K": 36, "600 K": 58, "900 K": 68}, "doping_at_that_power_factor_per_cm3": {"300 K": 9e+20, "600 K": 1e+21, "900 K": 1e+21}, "seebeck_coefficient_at_that_power_factor_microvolt_per_K": {"300 K": 176, "600 K": 220, "900 K": 250}, "gap_of_these_bands_eV": 2.87}, "ground_state": {"method": "r²SCAN", "program": "dft", "energy_above_hull_meV_per_atom": 58, "magnetic_order": "none"}, "notes_on_the_results": {"notes": ["The bands are r²SCAN's, corrected by a fit to HSE06's own levels at 58 k-points. Near the edges the fit misses a point that is left out of it by about 2 meV, on average.", "The bands have a gap of 2.87 eV, against a gap of 2.01 eV in r²SCAN with spin–orbit coupling.", "Within 0.3 eV of their top, the valence bands have maxima at L (one valley), at Γ (one valley) and at Γ (one valley, 0.02 eV lower). Valleys with a barrier of under 15 meV between them count as one.", "The highest power factor is sought among the dopings of 10¹⁷ to 10²¹ per cm³ that give the coefficient the carriers' own sign, and leave the Fermi level within 0.5 eV of the gap. At 600 and 900 K it is still rising at one of those limits.", "The remaining notes are on the crystal's structure and ground state.", "Its volume ends 7% larger than in the measured structure from which it began, which is beyond the usual error.", "The crystal's relaxation began in space group R-3m with 8 atoms in the primitive cell, and ended within 0.03 Å of the higher symmetry of space group Fd-3m.", "The crystal lies 58 meV per atom above another structure of this formula, one from Alexandria in space group R32."]}, "run_times": {"this_property": ["r²SCAN+SOC single point with band energies, 2 runs (8 atoms, 4×4×4 k-mesh): 9 s (bands at 44 k-points) and 15 s (bands at 160 k-points) on 16 vCPUs (Intel Xeon).", "r²SCAN+SOC single point with band energies, 2 runs (8 atoms, 4×4×4 k-mesh): 11 s (bands at 10 k-points) and 12 s (bands at 16 k-points) on 4 vCPUs (Intel Xeon).", "Gaussian-process model of a hybrid's correction to the bands, 3 runs: 2 s each on 4 vCPUs (AMD EPYC), summing to 6 s.", "HSE06+SOC single point with band energies, 2 runs (8 atoms, 50 k-points, light settings): 73 s (bands at 20 k-points) and 1.9 min (bands at 28 k-points) on 16 vCPUs (Intel Xeon).", "BoltzTraP2, band interpolation and Boltzmann transport (8 atoms, 8 bands, 184 irreducible k-points): 9 s on 4 vCPUs (AMD EPYC).", "BoltzTraP2, band interpolation and search for valleys (8 atoms, 8 bands, 184 irreducible k-points): 5 s on 4 vCPUs (AMD EPYC).", "Together these used 60 vCPU-minutes."]}}